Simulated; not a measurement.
{"formula": "TiTaO4", "space_group": "Pc", "property": "refractive index and optical absorption", "method": {"name": "r²SCAN+U by independent particles, moved to HSE06's gap, without excitons, local fields, phonons or spin–orbit coupling", "program": "dft", "known_error": "We have no test on magnets, and in our tests on 54 other crystals with direct gaps over 1.2 eV, it missed the refractive index measured below the gap by 3% on average."}, "notes": ["In a magnet one shift for all transitions is crude, and those within an ion's own shell, which colour many such crystals, are missing.", "HSE06 can hold up moments and open a false gap in a compound that is really a metal, as many with one d electron or a mixed valence are.", "The onsets share the error of HSE06's gap. In our tests on seven magnetic oxides of Ti or V, HSE06's gap was 0.9 to 2.2 eV wider than the measured one.", "Coordinates of k are in the reciprocal axes of the conventional cell.", "The remaining notes are on the crystal's structure and ground state.", "r²SCAN+U can choose the wrong magnetic order, or give one to a crystal that really has none.", "A U can give moments to a compound with one d electron that really has none, as it does the metal SrVO₃, and VO₂, whose ions really pair.", "With a U, an order of the d orbitals can distort a crystal far more than it really does."], "caution": "The crystal's structure or ground state is in some doubt; see the notes after the results.", "structure": {"cell": {"a": 4.717, "b": 5.646, "c": 5.087, "beta": 90.26}, "sites": [["Ti", "2a", 0, 0.1607, 0], ["Ta", "2a", 0.4985, 0.3247, 0.4963], ["O", "2a", 0.228, 0.1251, 0.6562], ["O", "2a", 0.2728, 0.3814, 0.1671], ["O", "2a", 0.7132, 0.3904, 0.8193], ["O", "2a", 0.7605, 0.111, 0.3436]], "relaxed_in": "r²SCAN+U (U = 1.4 eV on Ti)", "starting_structure": "a calculated one from the Open Quantum Materials Database"}, "values": {"refractive_index_at_long_wavelengths": 2.22, "electronic_permittivity": 4.94, "refractive_index_at_589_nm": 2.35, "refractive_index_at_589_nm_by_polarisation": {"along b": 2.28, "at 30° from a": 2.36, "at 30° from c": 2.4}, "birefringence_at_long_wavelengths": 0.09, "birefringence_at_589_nm": 0.121, "abbe_number": null, "onset_of_direct_absorption_at_1_per_μm_eV": 2.51, "onset_above_band_gap_eV": 0.23, "onset_of_direct_absorption_at_10_per_μm_eV": 2.76, "direct_absorption_at_589_nm_per_μm": 0, "efficiency_of_an_ideal_solar_cell_0.5_μm_thick_by_direct_absorption_percent": 11.2}, "ground_state": {"method": "r²SCAN+U", "program": "dft", "energy_above_hull_meV_per_atom": 0, "magnetic_order": "ferromagnetic", "kind_of_order_is_decided_in_this_method": false}, "notes_on_the_results": {"notes": ["Every transition is moved up by 0.94 eV, which makes the least direct gap 2.44 eV, as in HSE06. The band gap in HSE06 is 2.27 eV, and without phonons nothing is absorbed between the two.", "The transition across r²SCAN+U's least direct gap, at a point near k = (0.33, 0, −0.25), is forbidden or nearly so: its Kane energy 2|p|²/m is under 0.01 eV. No transition at that point up to 3.0 eV higher has a mean Kane energy of 1 eV.", "The polarisations' onsets lie close together: their spread, from where one reaches 1 per μm to where all do, is 0.07 eV.", "Up to 9 eV, the mean ε₂, smoothed, has peaks of 2.0 at 2.9 eV, 0.86 at 3.9 eV and 7.5 at 6.9 eV.", "The mean index rises by 0.2545 from 656 to 486 nm, for an Abbe number of 5.3, which doesn't count, since the crystal absorbs at or near those wavelengths.", "Sunlight (AM1.5G) offers 9.4 mA/cm² above the band gap of 2.27 eV, of which a film 500 nm thick on a mirror, with no reflection at its front, absorbs 6.2 by direct transitions. With only the radiative loss of a perfect absorber with that gap, a film's efficiency would be 11.2%.", "The remaining notes are on the crystal's structure and ground state.", "The crystal's relaxation began in space group P2/c with 12 atoms in the primitive cell, and didn't keep that symmetry.", "The magnetic order is undecided, since the lowest states are too close to rank with confidence.", "The gap depends on the order: in r²SCAN+U and on the same k-points, another state, with opposed spins and no net moment, has a gap that is 0.20 eV wider."]}, "run_times": {"this_property": ["HSE06 single point with band energies (12 atoms, 54 k-points, bands at 13 k-points, spin-polarised): 58 s on 16 vCPUs (AMD EPYC).", "r²SCAN+U single point with independent-particle optics, 2 runs (12 atoms, 360 k-points, spin-polarised): 61 s (1 k-point for the optics, 37 empty bands) and 7.3 min (52 empty bands) on 16 vCPUs (AMD EPYC).", "Together these used 2.5 vCPU-hours."]}}